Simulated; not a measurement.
{"formula": "CaZnSnF6", "space_group": "P312", "property": "second-order optical susceptibility", "method": {"name": "r²SCAN perturbation theory to third order, for the electrons at low frequency with the ions held", "program": "The DFT code, with our own scripts for the figures over directions", "known_error": "In our tests on 17 crystals with gaps over 1.5 eV in r²SCAN, a main entry was typically 15% from the one measured with infrared light and at worst 3 times it, in NaNO₂, and small entries were far rougher."}, "notes": ["The response has local fields but no excitons, and keeps r²SCAN's own gap, which is about 4.3 eV on its k-mesh, though a mesh can miss the band edges.", "d is half of χ⁽²⁾, in Voigt's notation with x along a and z along c. Symmetry, and Kleinman's at low frequency, gives the entries that aren't listed, and all change sign in the inverted crystal.", "A powder's d is Kurtz and Perry's root mean square over orientations, which ignores phase matching. The largest d is a size, without its sign.", "Miller's ratio is the powder's d over the cube of the mean linear susceptibility.", "A direction in square brackets is a lattice vector's.", "The values leave out spin–orbit coupling.", "The remaining notes are on the crystal's structure and ground state.", "The gap of a halide in r²SCAN is typically 25 to 35% too narrow, by our tests."], "caution": "Some of these results are doubtful; see the notes after them.", "structure": {"cell": {"a": 5.631, "c": 5.004}, "sites": [["Ca", "1a", 0, 0, 0], ["Zn", "1c", "1/3", "2/3", 0], ["Sn", "1f", "2/3", "1/3", 0.5], ["F", "6l", 0.0322, 0.3606, 0.2238]], "relaxed_in": "r²SCAN", "starting_structure": "a calculated one from the Alexandria database"}, "values": {"powder_d_pm_per_V": 0.21, "largest_d_with_pump_and_harmonic_polarised_alike_pm_per_V": 0.31, "light_polarised_for_that_d": "along [1 −1 0]", "d_pm_per_V": {"d22": -0.31}, "refractive_indices_for_light_polarised": {"across c": 1.639, "along c": 1.634}, "miller_ratio_pm_per_V": 0.045}, "ground_state": {"method": "r²SCAN", "program": "dft", "energy_above_hull_meV_per_atom": 111, "magnetic_order": "none"}, "notes_on_the_results": {"notes": ["A vibration at Γ is imaginary, at 49i cm⁻¹, so in r²SCAN the crystal would distort, unless zero-point motion or heat holds it. The values are for the structure as it stands."]}, "run_times": {"this_property": ["r²SCAN DFPT Raman tensors and χ⁽²⁾ with their ground state (9 atoms, 3×3×3 k-mesh, 150-point k-mesh for the density and further k-points of its own for the field's response): 26 s on 16 vCPUs (Intel Xeon)."]}}